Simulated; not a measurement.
{"formula": "Ca2RuIrGe2", "space_group": "Ibam", "property": "surface energy and work function", "of": {"face": "(0 1 0)", "termination": "Ca, with Ge at 0.84 Å beneath it as cut"}, "method": {"name": "r²SCAN on a slab", "program": "dft", "known_error": "In our r²SCAN tests, work functions were 0.2 eV too low on average and up to 0.7 (37 faces of 16 crystals), and five elements' mean surface energies within 21% of measurement; compounds' are untested."}, "notes": ["The surface stress is rough: in our test on one face of a metal, it went from 0.8 to 1.9 N/m with the mesh and the thickness.", "The cut breaks 22.0 Ca–Ca (3.88 Å) and 11.0 Ca–Ge (3.29 Å) bonds per nm², for the two new faces together.", "The slab is bare and stoichiometric. A learned potential (PET-OMat) chose its cut and starting positions, from which r²SCAN relaxed it. A reconstruction may have been missed, and no other thickness was tried.", "The values leave out spin–orbit coupling."], "caution": "Some of these results are doubtful; see the notes after them.", "values": {"surface_energy_J_per_m2": 0.48, "work_function_eV": 1.97, "tensile_surface_stress_averaged_over_directions_N_per_m": 0.8, "outer_atoms_move_out_from_slab_middle_A": {"Ca": -0.03}}, "structure": {"cell": {"a": 6.032, "b": 13.479, "c": 6.029}, "sites": [["Ca", "8j", 0.2462, 0.3407, 0], ["Ru", "4a", 0, 0, 0.25], ["Ir", "4b", 0.5, 0, 0.25], ["Ge", "8j", 0.2431, 0.0967, 0]], "relaxed_in": "r²SCAN", "starting_structure": "a calculated one from the Alexandria database", "slab": {"atoms": 24, "thickness_A": 13.5, "surface_cell": {"a": 6.03, "b": 6.03, "gamma": 90.0}}}, "ground_state": {"method": "r²SCAN", "program": "dft", "energy_above_hull_meV_per_atom": 9, "magnetic_order": "none"}, "notes_on_the_results": {"notes": ["Those differ slightly, which adds to the error of any difference between the runs, and can by itself fail a check."]}, "run_times": {"this_property": ["The learned potential PET-OMat, first guess at the structure, which DFT may not use (12 atoms): 10 s on 4 vCPUs (AMD EPYC).", "The learned potential PET-OMat, screening and relaxations of candidate slabs (at most 112 atoms, 14 faces): 2.1 min on 16 vCPUs (Intel Xeon).", "r²SCAN relaxation in a fixed cell (24 atoms, 36 k-points, cell with vacuum, 5 steps): 29 s on 16 vCPUs (Intel Xeon).", "r²SCAN single point (24 atoms, 81 k-points, cell with vacuum): 46 s on 16 vCPUs (Intel Xeon).", "r²SCAN single point (12 atoms, 810 k-points): 61 s on 16 vCPUs (Intel Xeon).", "Together these used 71 vCPU-minutes."]}}